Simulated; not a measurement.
{"step": "Rh(hfac)* → Rh* + hfac*", "abbreviations": {"hfac": "hexafluoroacetylacetonate, C5HO2F6"}, "face": "Rh(111)", "about": "Part of a network of reactions for the thermal atomic layer deposition of Rh on itself. The slab was cut from the crystal at rev-vdW-DF2's lattice (a = 3.811 Å), and is 6.6 Å thick, with its lowest 50% of atoms held. In rev-vdW-DF2's tests of this slab with Cl, CO and an adatom, a finer k-mesh than the energies' moved an energy of adsorption by up to 0.01 eV (0.6%), a wider cell (where the site was the same) by 0.04 eV (2.1%), and more held layers by 0.06 eV (3.0%), where the percentages are of those energies' mean size. The clean slab has no moment in rev-vdW-DF2, but r²SCAN+rVV10 has a magnetic state that is 3 meV an atom lower, which isn't used.", "method": "Plane-wave PAW DFT in our DFT code. rev-vdW-DF2 made the structures and vibrations, from starts that learned potentials proposed, and r²SCAN+rVV10, optB88-vdW and RPBE are single points on those structures. optB88-vdW is close kin to rev-vdW-DF2, so their agreement shows little, and RPBE has no dispersion, so it binds large fragments too weakly. A star marks what is adsorbed. Each fragment is alone in its cell on a clean face, where a film that grows is crowded and rough. Energies are electronic, with no zero-point energy unless they say so. The slab is Rh100, with its lowest 50 atoms held, in a cell of 1.57 nm² by 25 Å, with a dipole correction. Its k-mesh is 2×2 shifted for structures and 3×3 for energies, which are extrapolated from a Gaussian smearing of 0.2 eV. Each energy had a search for lower electronic states. rev-vdW-DF2's also tested for a magnet, and the other methods have spin only where it found one. Wavenumbers are with the slab held still, so by the reduced mass the stretch of a bond to one of its atoms is too low, by up to about half where that atom is much the lighter. Reactants and products are each at their lowest found, and apart, from runs that aren't among those timed here. Atoms count as bonded within 1.22 times the sum of their covalent radii plus 0.1 Å, and hollows of different stacking aren't told apart.", "search": "The learned potential PET-MAD began 32 scans, and refined the lowest, which it also tried at 24 other places. Another learned potential climbed from 32 copies of the lowest tops. DFT tried 4 of the lowest paths, and a lower one may exist. Moves between sites and conformers are taken to be faster than the step. One calculator jumped between all these structures, which is the likely cause of any warning on its trajectory's energy.", "known_errors": ["Against 15 barriers of small molecules on Ru, Rh, Ir and NiAl, derived from measurements (three are those of functionals that match molecular beams, one of them RPBE), the mean absolute error was 0.41 eV (46% of the mean size) in rev-vdW-DF2, 0.50 (55%) in r²SCAN+rVV10, 0.35 (39%) in optB88-vdW and 0.16 (18%) in RPBE. On average rev-vdW-DF2 put the 7 from the gas 0.56 eV (77%) too low, the 5 splittings on the surface 0.29 eV (31%) too low and the 3 recombinations 0.28 eV (22%) too high. In rev-vdW-DF2, 29 differences between them of over 0.2 eV (0.87 on average) were 58% off, and 86% had the right sign. So rev-vdW-DF2 missed our pass mark (0.2 eV and 25%, with differences under 50% off and 85% right in sign). RPBE met it. Trends between faces are barely tested. No measured case had a halogen, a precursor or a large ligand, or was on Mo or a silicide.", "In all 26 whole reactions that were checked against tabulated enthalpies (of metal halides, carbonyls and RuO₄), all four methods put the way from the gaseous precursor to the film too far uphill, by a mean 1.6 to 1.9 eV a molecule (47% to 57% of the mean size). Their spread doesn't show this error, and how it's shared among the steps is unknown.", "A random 162 steps were searched again on PET-MAD alone, about three times as hard and from another seed. In rev-vdW-DF2 its top was over 0.1 eV lower (about 14% of a typical barrier) in 24, and that much higher in 11. Only 10 of the lower ones were converged saddles that lead to the products, and those were at most 0.5 eV lower.", "As a test of the program alone, VASP made r²SCAN+rVV10 single points on the same structures for 1099 steps of smaller fragments without spin. Its barriers differed from our DFT code's by a mean 0.004 eV (0.6% of their mean size), and by at most 0.03."], "outcome": "The top is a saddle that was converged on DFT's forces, with a negative curvature along its mode. DFT relaxations from its two sides gave the structures before and after it. Those could stop at 0.05 eV/Å, so either may be a shelf and no true minimum.", "top_above_the_reactants_eV": {"rev-vdW-DF2": 0.37, "r²SCAN+rVV10": 0.32, "optB88-vdW": 0.41, "RPBE": 0.54, "range": "0.22 eV, 54% of their mean size (0.09 eV without RPBE)"}, "reaction_energy_eV": {"rev-vdW-DF2": 0.09, "r²SCAN+rVV10": 0.03, "optB88-vdW": 0.15, "RPBE": 0.21, "range": "0.18 eV, 150% of their mean size (0.12 eV without RPBE)", "signs": "too near zero to tell"}, "rates": {"about": "By transition-state theory, at kT/h over the highest in free energy of the top and the two sides, with no tunnelling, diffusion or count of equivalent paths. Where two fragments meet, a constant is per site, and is to be multiplied by both coverages. The adsorbate's atoms vibrate harmonically on a rigid slab, with imaginary modes and those under 50 cm⁻¹ raised to that, which understates the entropy of what is loosely bound.", "°C": [200, 300, 400], "forward": {"rev-vdW-DF2_zero_point_change_to_the_top_eV": -0.01, "rev-vdW-DF2_prefactor_over_the_top_at_300_°C_per_s": "1.1e+12", "log10_rate_constant_per_s": {"rev-vdW-DF2": [8.2, 8.9, 9.4], "r²SCAN+rVV10": [8.7, 9.3, 9.7], "optB88-vdW": [7.7, 8.5, 9.0], "RPBE": [6.4, 7.4, 8.1], "range": [2.3, 1.9, 1.6], "range_without_RPBE": [1.0, 0.8, 0.7]}}, "backward": {"rev-vdW-DF2_zero_point_change_to_the_top_eV": -0.01, "rev-vdW-DF2_prefactor_over_the_top_at_300_°C_per_s": "2.8e+12", "log10_rate_constant_per_s": {"rev-vdW-DF2": [9.6, 10.1, 10.5], "r²SCAN+rVV10": [9.4, 10.0, 10.4], "optB88-vdW": [9.7, 10.2, 10.5], "RPBE": [9.0, 9.6, 10.0], "range": [0.7, 0.6, 0.5], "range_without_RPBE": [0.3, 0.2, 0.1]}}}, "in_rev-vdW-DF2": {"apart": {"Rh(hfac)*": "Rh to 3 Rh; O to 2 Rh; C to 1 Rh (×2)", "Rh*": "Rh to 3 Rh", "hfac*": "O to 1 Rh; C to 1 Rh (×3); O to 2 Rh"}, "along_the_path": {"before": {"eV_against_the_top_on_the_structures_mesh": -0.04, "parting_Rh1–O2_Å": 2.27, "bonded": "Rh to 3 Rh; O to 1 Rh (×2); C to 1 Rh (×3)"}, "top": {"eV_against_the_top_on_the_structures_mesh": 0.0, "parting_Rh1–O2_Å": 2.72, "bonded": "Rh to 4 Rh; O to 2 Rh; C to 1 Rh (×3); O to 1 Rh"}, "after": {"eV_against_the_top_on_the_structures_mesh": -0.26, "parting_Rh1–O2_Å": 3.67, "bonded": "Rh to 3 Rh; O to 2 Rh; C to 1 Rh (×3); O to 1 Rh"}}, "at_the_top": {"bonds_to_the_slab_Å": {"Rh1–Rh(s)": [2.42, 2.43, 2.78, 3.09], "O2–Rh(s)": [2.15, 2.35], "C3–Rh(s)": [2.1], "C4–Rh(s)": [2.2], "C6–Rh(s)": [2.17], "O7–Rh(s)": [2.1]}, "own_bonds_Å": {"O2–C3": 1.38, "C3–C4": 1.48, "C4–C6": 1.45, "C6–O7": 1.33, "C6–C8": 1.54, "C8–F9": 1.36, "C8–F10": 1.36, "C8–F11": 1.35, "C3–C12": 1.54, "C12–F13": 1.35, "C12–F14": 1.36, "C12–F15": 1.35}, "bader_charge_e": -0.97, "bader_charges_e": {"Rh1": 0.18, "O2": -0.96, "C3": 0.51, "C4": -0.09, "C6": 0.62, "O7": -1.0, "C8": 1.73, "F9": -0.64, "F10": -0.64, "F11": -0.61, "C12": 1.74, "F13": -0.64, "F14": -0.61, "F15": -0.64}, "work_function_eV": {"clean": 5.42, "with_it": 5.46}, "d_band_centre_of_the_bonded_atoms_when_clean_eV": -1.77, "largest_move_of_a_slab_atom_Å": 0.18, "wavenumbers_cm-1": "35i 47 53 58 60 63 81 102 111 148 188 189 207 227 230 295 305 347 355 400 434 448 488 508 542 556 611 637 679 721 763 785 889 961 1001 1056 1067 1086 1098 1154 1185 1198 1268 1388 3058", "structure_Å": "Rh1 0.00 0.00 1.91; O2 1.54 2.24 1.80; C3 2.79 2.77 2.01; C4 3.97 1.89 2.13; H5 4.81 2.41 2.60; C6 4.07 0.45 2.18; O7 3.08 -0.43 2.04; C8 5.19 -0.09 3.09; F9 5.60 -1.33 2.73; F10 6.29 0.71 3.12; F11 4.73 -0.18 4.36; C12 2.74 3.86 3.09; F13 3.91 4.54 3.20; F14 2.50 3.29 4.31; F15 1.75 4.76 2.88; Rh(s) 0.54 -1.35 -0.02; Rh(s) -0.92 1.17 0.00; Rh(s) 1.75 1.04 0.03; Rh(s) -2.15 -1.22 0.06; Rh(s) 0.50 3.44 0.06; Rh(s) 3.21 3.46 0.07; Rh(s) 4.59 1.11 0.17; Rh(s) 3.21 -1.23 0.09"}}, "notes": ["Whatever has over nine atoms other than H is in a wider cell than the rest. Each energy is taken against its own cell's clean slab."], "run_times": ["a search for a fragment's poses with the learned potential PET-MAD (115 atoms): 892 s on 16 vCPUs (AMD EPYC).", "a search for a step's saddles with the learned potential PET-MAD (115 atoms): 1,504 s on 16 vCPUs (Intel Xeon).", "rev-vdW-DF2 search for a saddle and its ends in our DFT code, with the learned potential PET-MAD choosing the steps, 2 runs (115 atoms): 1,414 to 1,781 s each on 16 vCPUs (AMD EPYC, Intel Xeon).", "rev-vdW-DF2 relaxation of a slab in our DFT code (100 atoms): 59 s on 16 vCPUs (AMD EPYC).", "rev-vdW-DF2 single point on a slab in our DFT code, with a search for lower electronic states, 3 runs (100 to 115 atoms): 37 to 4,334 s each on 16 vCPUs (AMD EPYC, Intel Xeon).", "r²SCAN+rVV10 single point on a slab in our DFT code, with a search for lower electronic states, 2 runs (100 to 115 atoms): 352 to 400 s each on 16 vCPUs (AMD EPYC).", "optB88-vdW single point on a slab in our DFT code, with a search for lower electronic states, 2 runs (100 to 115 atoms): 75 to 435 s each on 16 vCPUs (AMD EPYC, Intel Xeon).", "RPBE single point on a slab in our DFT code, with a search for lower electronic states, 2 runs (100 to 115 atoms): 57 to 94 s each on 16 vCPUs (AMD EPYC).", "searches for saddles and their ends with a learned potential, and not DFT (115 atoms): 17 s on one shared H100.", "rev-vdW-DF2 force constants of an adsorbate by finite differences in our DFT code, 3 runs (115 atoms): 1,033 to 2,335 s each on 16 vCPUs (AMD EPYC, Intel Xeon)."]}